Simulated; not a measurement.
{"formula": "Rh2PdGa2", "space_group": "P4/mbm", "property": "plasma frequency and Fermi velocity", "method": {"name": "r²SCAN", "program": "The DFT code and BoltzTraP2 26.3.1", "known_error": "In our tests on 28 metals, its plasma frequencies missed the measured ones by 13% in the median and were mostly too high, most of all in the magnets Fe and FeSn, at 1.7 and 2.6 times the measured."}, "notes": ["BoltzTraP2 interpolated the bands from 896 irreducible k-points. The sums over the Fermi surface are at 300 K, without spin–orbit coupling. The plasma frequency is Drude's, unscreened. All electrons are taken to have one mean free path λ, which isn't calculated. Correlations that make electrons heavier are left out."], "structure": {"cell": {"a": 7.01, "c": 2.917}, "sites": [["Rh", "4g", 0.1494, 0.6494, 0], ["Pd", "2b", 0, 0, 0.5], ["Ga", "4h", 0.3517, 0.8517, 0.5]], "relaxed_in": "r²SCAN", "starting_structure": "a calculated one from the Alexandria database"}, "values": {"plasma_frequency_eV": 4.67, "rms_fermi_velocity_1e5_m_per_s": 5.58, "resistivity_times_mean_free_path_1e-16_ohm_m2": 13.2, "lowest_plasma_frequency_eV": 4.3, "highest_plasma_frequency_eV": 5.31, "resistivity_times_mean_free_path_along_best_axis_1e-16_ohm_m2": 10.1, "resistivity_times_mean_free_path_along_worst_axis_1e-16_ohm_m2": 15.7}, "ground_state": {"method": "r²SCAN", "program": "dft", "energy_above_hull_meV_per_atom": 78, "magnetic_order": "none"}, "notes_on_the_results": {"notes": ["The plasma frequency is 4.30 eV in the ab plane and 5.31 along c, with a root mean square of 4.67. On their own k-mesh, these sums have 0.38 states per eV and atom at the Fermi level.", "The resistivity times λ is 15.7 × 10⁻¹⁶ Ω m² in the ab plane and 10.1 along c, with a harmonic mean of 13.2."]}, "run_times": {"this_property": ["r²SCAN single point with band energies (10 atoms, 288 k-points, bands at 66 k-points): 19 s on 4 vCPUs (Intel Xeon).", "r²SCAN single point with band energies, 6 runs (10 atoms, 288 k-points): from 8 s (bands at 150 k-points) to 31 s (bands at 357 k-points) on 16 vCPUs, summing to 90 s.", "BoltzTraP2, band interpolation and Boltzmann transport, 4 runs (10 atoms, 10 bands): from 4 s (66 irreducible k-points) to 9 s (896 irreducible k-points) on 4 vCPUs (Intel Xeon), summing to 25 s.", "Together these used 27 vCPU-minutes."]}}